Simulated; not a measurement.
{"formula": "AcRhPO", "space_group": "P4/nmm", "property": "optical response and colour of a metal", "method": {"name": "r²SCAN", "program": "dft", "known_error": "In our tests on 21 metals, its reflectance near 633 nm missed the measured one by 4 percentage points in the median, but by 19 to 28 in copper, TiN and AuAl₂, and in an earlier test by 38 in VN."}, "notes": ["The spectrum is that of independent particles, without local fields or spin–orbit coupling. The free electrons' damping isn't calculated, but taken as 0.1 eV. The transitions between bands are smeared by 0.1 eV, and their lifetimes, which would smooth peaks and dips, are left out.", "A reflectance is a flat surface's at normal incidence, and the colour is that of its mirror reflection in daylight. They and ε are means over polarisations. The film is free-standing and has that mean ε, and the sunlight is AM1.5G. The sphere is far smaller than the wavelength, and a value for a range is a mean over photon energy.", "These are the figures of the magnetic order that is given, and can change much with that order. The plasma energy and colour can be far off if the moments are false.", "The lowest plasmon is taken as the first energy at which ε₁ rises through zero with an ε₂ under 2, or under 5 if that zero is sharp. The strongest peak of energy loss can lie far higher. Over 8 eV ε₁ often grazes zero, so the plasmon can be many eV wide, and another zero could have counted. Its energy hasn't been tested against measurement.", "The remaining notes are on the crystal's structure and ground state.", "The magnetic orders were compared without spin–orbit coupling, which is strong on Rh, and can change which is lowest."], "caution": "The crystal's structure or ground state is in some doubt; see the notes after the results.", "values": {"unscreened_plasma_energy_of_free_electrons_eV": 3.41, "least_unscreened_plasma_energy_over_polarisations_eV": 0.29, "polarisation_of_plasmon_and_onset": "across c", "lowest_plasmon_eV": 14.77, "interband_onset_eV": null, "reflectance_percent": {"450 nm": 30, "550 nm": 39, "633 nm": 31, "650 nm": 30}, "permittivity_at_633_nm": {"ε1": 11, "ε2": 5.0}, "interband_ε2": {"0.5 eV": 6.2, "0.75 eV": 8.2, "1 eV": 3.4, "1.25 eV": 2.6, "1.5 eV": 1.7, "2 eV": 5.5, "3 eV": 6.9, "5 eV": 5.4}, "colour_CIELAB": {"L*": 67, "a*": -8, "b*": 7, "C*": 11}, "sunlight_absorbed_by_an_opaque_piece_percent": 63, "daylight_through_a_10_nm_film_percent": 41, "width_of_hyperbolic_range_eV": 0.84, "absorption_of_a_small_sphere_in_water_um2_per_um3": {"400 to 700 nm": 13, "700 to 1350 nm": 11}, "mean_interband_ε2_from_800_to_2500_nm": 4.4}, "structure": {"origin_choice": 2, "cell": {"a": 4.117, "c": 8.837}, "sites": [["Ac", "2c", 0.25, 0.25, 0.3503], ["Rh", "2a", 0.75, 0.25, 0], ["P", "2c", 0.25, 0.25, 0.8688], ["O", "2b", 0.75, 0.25, 0.5]], "relaxed_in": "r²SCAN", "starting_structure": "a calculated one from the Alexandria database"}, "ground_state": {"method": "r²SCAN", "program": "dft", "energy_above_hull_meV_per_atom": 0, "magnetic_order": "ferromagnetic", "kind_of_order_is_decided_in_this_method": false}, "notes_on_the_results": {"notes": ["The free electrons' plasma energy is 3.41 eV (4.2 across c and 0.3 along c). The plasmon is given for light polarised across c, where the crystal conducts best. That polarisation's ε₁ first rises through zero at 1.42 eV, but with an ε₂ of 3.4 that is too damped to count as a plasmon. With such a loss a zero counts only if its width is under a fifth of its energy, and this one's width is 0.39 eV. The lowest zero that is sharp, or has little loss, is the plasmon at 14.77 eV.", "Up to 8 eV, the mean ε₂ of the transitions between bands has local peaks of 8.9 at 0.7 eV, 11 at 2.3 eV and 5.8 at 5.1 eV. For light polarised across c, the ε₂ of the transitions between bands is already over 1 at 0.3 eV, the lowest energy that is looked at, so no onset is given. A clear window, in which it stays under 1 just above the plasmon, is looked for only where the plasmon lies under 5 eV.", "Between 0.5 and 5 eV, a small sphere of it in water absorbs with its most prominent peak at 1.29 eV, where its cross-section for each volume is 19 μm² per μm³ and ε is −2.2 + 4.3i for the polarisation that absorbs most. By 5 eV that cross-section has risen further, to 37. The sphere's plasmon needs ε₁ near −3.5 and a small ε₂.", "From 0.3 eV, the lowest energy that is looked at, to 1.14 eV the crystal is hyperbolic: ε₁ is negative for one polarisation and positive for another, and in both larger in size than ε₂. The loss matters least at 0.36 eV, where ε is −105 + 40i across c and 8.6 + 0.85i along c. Its upper end is set by the negative ε₁, and just beyond it ε is −5.0 + 5.1i across c.", "The remaining notes are on the crystal's structure and ground state.", "The magnetic order is undecided, since the lowest states are too close to rank with confidence. DFT often gives a metal weak moments that the real one lacks, so this one's may not be real."]}, "run_times": {"this_property": ["r²SCAN single point with independent-particle optics (8 atoms, 576 k-points, 78 empty bands, k·p interpolation between the k-points, spin-polarised): 55 min on 4 vCPUs (Intel Xeon)."]}}